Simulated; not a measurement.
{"material": "Hf0.5Zr0.5O2 with La on 9.38% of the cation sites and V on 9.38% of the cation sites, stress-free", "wanted": "its permittivity, stiffness and piezoelectric constants", "series": ["Hf0.5Zr0.5O2 with 3 X on cation sites and 3 V on cation sites, in a cell of 32 formula units, stress-free: the element X changes", "Hf0.5Zr0.5O2 with n La on cation sites and n V on cation sites, in a cell of 32 formula units, stress-free: the number n changes", "Fluorite oxides with 3 La on cation sites and 3 V on cation sites, in a cell of 32 formula units, stress-free: the host changes"], "method": "Plane-wave PAW DFT in our DFT code, at 0 K, in a neutral periodic cell of 32 formula units, Hf13Zr13La3V3O64, with a smooth cutoff centred at 570 eV (510 in HSE06). Structures were searched with the learned potential PET-MAD, and relaxed on the forces of r²SCAN+rVV10. The cations are in one fixed quasi-random arrangement. The search for the tetragonal phase leans against forms in which Hf and Zr lose their eighth bond, so such a form can lie lower. The cell's edges are relaxed and its angles held, but for the monoclinic one. Values in r²SCAN, PBEsol, LDA and HSE06 are each relaxed again in that functional, on its own lattice. Gaps are between the last filled and the first empty level on four k-points that include Γ, after a search for lower electronic states. Optical permittivities and Born charges are by perturbation theory, on k-points that our DFT code refines. The ions' harmonic response, the stiffness and the Berry phases are by finite differences on the k-point (¼, ¼, ¼), and in HSE06 on those four points.", "definitions": "Permittivities are relative and at fixed strain, stiffnesses are at fixed field, and piezoelectric constants are the proper ones. All are those of one domain, with no part from moving walls, hopping defects or a change of phase. Axes 1, 2 and 3 are x, y and z, which lie along or near each cell's a, b and c. In the polar phase a is the long axis, and c points along the polarisation as counted from the fluorite structure. The tetragonal phase has a cell like the fluorite's, and its fourfold axis is that of its largest shift, which is usually a. d33f is along c, with the plane across it clamped. A mean is a third of the trace. The effective polar frequency is that at which one vibration with all the Born charges' strength would give the ions' part of the permittivity. The shifts are means along axis 3, for a field or a strain along it, and linearity is tested only there. Coordinations are Hoppe's effective ones.", "known_errors": ["Mean errors of r²SCAN+rVV10 against measurements at room temperature, with marks that were set beforehand: monoclinic and polar fluorites' static permittivity, 17% on 4 values (mark 25%); bulk yttria-stabilised zirconia's static permittivity, 21% on 4 values (mark 20%) and 44% on 1 change with doping, which misses; doped tetragonal and cubic films' static permittivity, 41% on 6 values (mark 25%), which misses; yttria-stabilised zirconia's optical permittivity, 9% on 1 value (mark 10%).", "For HfO2 and its alloys alone, the sizes were off by these amounts: static permittivity −31 to +145% (8 values).", "For ZrO2 and its alloys alone, the sizes were off by these amounts: static permittivity −11 to +27% (6 values); optical permittivity +9% (1 value).", "Laboratories differ by up to about half on these permittivities. Stiffnesses, piezoelectric constants, strained films and uncompensated vacancies weren't checked against measurements.", "Against denser k-meshes, in one or two doped cells, the semilocal permittivities, stiffnesses and e33 moved by 0.2% at most, and the shears' e by under 2%, but the one k-point splits tetragonal HfO2's two equal principal values by up to 6%.", "In 16 polar cells VASP, along our DFT code's patterns of shifts, differed on average by 2.9% in the ions' part of ε33, 3.7% in e33 and 0.6% in C33.", "In 3 doped hafnias, the standard deviation between two or three quasi-random arrangements was 0 to 2% in the monoclinic phase's mean static permittivity, 1 to 5% in the polar one's, 18 to 39% in the tetragonal one's and 7 to 43% in e33.", "In 5 doped zirconias, the standard deviation between two or three quasi-random arrangements was 0 to 1% in the monoclinic phase's mean static permittivity, 1 to 10% in the polar one's, 2 to 7% in the tetragonal one's and 3 to 32% in e33."], "doubts": ["Some of these results are doubtful; see the notes after them."], "phases": {"polar orthorhombic (Pca2₁)": {"mean_static_permittivity": {"r²SCAN+rVV10": 31.7, "r²SCAN": 35.2, "PBEsol": 33.7, "LDA": 29.9}, "static_permittivity_11_22_33": {"r²SCAN+rVV10": [22.8, 32.0, 40.3], "r²SCAN": [22.7, 37.1, 45.9], "PBEsol": [24.9, 34.1, 41.9], "LDA": [25.1, 31.5, 33.2]}, "mean_optical_permittivity": {"r²SCAN+rVV10": 5.04, "r²SCAN": 4.98, "PBEsol": 5.51, "LDA": 5.61}, "e33_C_per_m2": {"r²SCAN+rVV10": -2.05, "r²SCAN": -3.02, "PBEsol": -2.25, "LDA": -1.68}, "e31_C_per_m2": {"r²SCAN+rVV10": -3.61, "r²SCAN": -4.48, "PBEsol": -3.97, "LDA": -3.34}, "e32_C_per_m2": {"r²SCAN+rVV10": -2.29, "r²SCAN": -3.33, "PBEsol": -2.53, "LDA": -2.55}, "e15_C_per_m2": {"r²SCAN+rVV10": -0.41, "r²SCAN": -0.55, "PBEsol": -0.48, "LDA": -0.4}, "e24_C_per_m2": {"r²SCAN+rVV10": 0.84, "r²SCAN": 0.74, "PBEsol": 0.84, "LDA": 0.99}, "d33_pm_per_V": {"r²SCAN+rVV10": -7.7, "r²SCAN": -57.8, "PBEsol": -16.9, "LDA": 0.3}, "d31_pm_per_V": {"r²SCAN+rVV10": -28.9, "r²SCAN": -174.7, "PBEsol": -56.5, "LDA": -15.3}, "d32_pm_per_V": {"r²SCAN+rVV10": -1.6, "r²SCAN": -25.9, "PBEsol": -1.9, "LDA": -5.6}, "d15_pm_per_V": {"r²SCAN+rVV10": -26.8, "r²SCAN": -199.1, "PBEsol": -61.1, "LDA": -8.8}, "d24_pm_per_V": {"r²SCAN+rVV10": 13.7, "r²SCAN": 43.9, "PBEsol": 9.6, "LDA": 17.2}, "d33f_pm_per_V": {"r²SCAN+rVV10": -10.62, "r²SCAN": -27.8, "PBEsol": -15.03, "LDA": -5.19}, "C11_C22_C33_GPa": {"r²SCAN+rVV10": [207, 314, 325], "r²SCAN": [140, 269, 276], "PBEsol": [188, 295, 308], "LDA": [218, 308, 345]}, "C23_C13_C12_GPa": {"r²SCAN+rVV10": [122, 69, 87], "r²SCAN": [81, 17, 43], "PBEsol": [113, 61, 76], "LDA": [119, 86, 80]}, "C44_C55_C66_GPa": {"r²SCAN+rVV10": [60, 27, 64], "r²SCAN": [63, 13, 61], "PBEsol": [55, 23, 57], "LDA": [66, 47, 81]}, "Hill_bulk_and_shear_moduli_GPa": {"r²SCAN+rVV10": [141, 59], "r²SCAN": [70, 40], "PBEsol": [116, 50], "LDA": [153, 74]}, "gap_eV": {"r²SCAN+rVV10": 2.38, "r²SCAN": 2.49, "PBEsol": 2.09, "LDA": 1.89}, "lattice_constants_A": {"r²SCAN+rVV10": [5.384, 5.069, 5.117], "r²SCAN": [5.425, 5.082, 5.133], "PBEsol": [5.37, 5.063, 5.107], "LDA": [5.288, 5.018, 5.066]}, "no_value": {"HSE06": "It distorted past our own limits for counting it as that phase, or changed its variant. It ended 0.37 Å rms from the pure polar phase, with 5 atoms over 0.7 Å from its sites, and 45% of the way to the Pbcn phase."}, "what_explains_them_in_r²SCAN+rVV10": {"volume_per_cation_site_A3": 34.91, "density_g_per_cm3": 7.581, "by_element": {"La": {"coordination": 6.8, "bond_A": 2.387, "bader_charge_e": 2.15, "mean_born_charge_e": 4.34, "shift_against_O_pm_per_MV_per_cm": 1.67, "shift_against_O_pm_per_percent_of_strain": -2.12}, "Hf": {"coordination": 6.1, "bond_A": 2.111, "bader_charge_e": 2.72, "mean_born_charge_e": 5.32, "shift_against_O_pm_per_MV_per_cm": 1.77, "shift_against_O_pm_per_percent_of_strain": -1.55}, "Zr": {"coordination": 6.3, "bond_A": 2.133, "bader_charge_e": 2.68, "mean_born_charge_e": 5.4, "shift_against_O_pm_per_MV_per_cm": 1.81, "shift_against_O_pm_per_percent_of_strain": -1.4}, "V": {"coordination": 4.4, "bond_A": 1.804, "bader_charge_e": 2.34, "mean_born_charge_e": 5.23, "shift_against_O_pm_per_MV_per_cm": 0.32, "shift_against_O_pm_per_percent_of_strain": 0.09}, "O": {"coordination": 2.9, "bond_A": 2.078, "bader_charge_e": -1.31, "mean_born_charge_e": -2.63}}, "largest_shear_stress_that_the_held_shape_leaves_GPa": 1.2, "anions'_mean_polar_shift_A": 0.171, "effective_polar_frequency_per_cm": 255, "ions'_part_of_the_permittivity_33": {"linear": 35.2, "between fields of ±1 MV/cm": 35.8}, "with_the_ions_clamped": {"e33_C_per_m2": 0.44, "C33_GPa": 418}, "ions'_part_of_e33_C_per_m2": {"linear": -2.49, "between strains of ±0.5%": -2.44}}}, "tetragonal (P4₂/nmc)": {"mean_static_permittivity": {"r²SCAN+rVV10": 34.7, "r²SCAN": 36.2, "PBEsol": 36.4, "LDA": 33.4, "HSE06": 33.8}, "static_permittivity's_principal_values": {"r²SCAN+rVV10": [25.0, 35.3, 43.9], "r²SCAN": [25.6, 37.4, 45.6], "PBEsol": [26.2, 37.8, 45.1], "LDA": [25.6, 34.3, 40.2], "HSE06": [25.2, 34.7, 41.4]}, "mean_optical_permittivity": {"r²SCAN+rVV10": 5.04, "r²SCAN": 5.0, "PBEsol": 5.51, "LDA": 5.57, "HSE06": 4.61}, "Hill_bulk_and_shear_moduli_GPa": {"r²SCAN+rVV10": [179, 49]}, "gap_eV": {"r²SCAN+rVV10": 2.55, "r²SCAN": 2.61, "PBEsol": 2.27, "LDA": 2.18, "HSE06": 4.0}, "lattice_constants_A": {"r²SCAN+rVV10": [5.152, 5.215, 5.119], "r²SCAN": [5.163, 5.242, 5.134], "PBEsol": [5.146, 5.199, 5.112], "LDA": [5.105, 5.137, 5.07], "HSE06": [5.158, 5.237, 5.13]}, "share_of_Hf_and_Zr_with_eight_bonds_of_those_that_vacancies_allow": {"r²SCAN+rVV10": 0.62, "r²SCAN": 0.54, "PBEsol": 0.62, "LDA": 0.62, "HSE06": 0.5}, "what_explains_them_in_r²SCAN+rVV10": {"volume_per_cation_site_A3": 34.38, "density_g_per_cm3": 7.697, "by_element": {"La": {"coordination": 7.7, "bond_A": 2.425, "bader_charge_e": 2.16, "mean_born_charge_e": 4.33, "shift_against_O_pm_per_MV_per_cm": 0.95}, "Hf": {"coordination": 6.4, "bond_A": 2.129, "bader_charge_e": 2.73, "mean_born_charge_e": 5.35, "shift_against_O_pm_per_MV_per_cm": 1.51}, "Zr": {"coordination": 6.4, "bond_A": 2.141, "bader_charge_e": 2.69, "mean_born_charge_e": 5.42, "shift_against_O_pm_per_MV_per_cm": 1.67}, "V": {"coordination": 4.0, "bond_A": 1.751, "bader_charge_e": 2.32, "mean_born_charge_e": 4.92, "shift_against_O_pm_per_MV_per_cm": 0.53}, "O": {"coordination": 2.8, "bond_A": 2.073, "bader_charge_e": -1.31, "mean_born_charge_e": -2.62}}, "largest_shear_stress_that_the_held_shape_leaves_GPa": 0.8, "anions'_mean_tetragonal_shift_along_a_b_c_A": [0.14, 0.26, 0.1], "effective_polar_frequency_per_cm": 240, "ions'_part_of_the_permittivity_33": {"linear": 35.9, "between fields of ±1 MV/cm": 36.1}}}, "monoclinic (P2₁/c)": {"mean_static_permittivity": {"r²SCAN+rVV10": 24.4, "r²SCAN": 24.4, "PBEsol": 24.7, "LDA": 24.4, "HSE06": 23.2}, "static_permittivity's_principal_values": {"r²SCAN+rVV10": [19.4, 25.7, 28.2], "r²SCAN": [19.1, 25.6, 28.4], "PBEsol": [19.9, 25.9, 28.4], "LDA": [20.0, 25.8, 27.5], "HSE06": [18.2, 24.0, 27.3]}, "mean_optical_permittivity": {"r²SCAN+rVV10": 5.01, "r²SCAN": 4.95, "PBEsol": 5.46, "LDA": 5.55, "HSE06": 4.53}, "Hill_bulk_and_shear_moduli_GPa": {"r²SCAN+rVV10": [154, 68]}, "gap_eV": {"r²SCAN+rVV10": 2.35, "r²SCAN": 2.41, "PBEsol": 2.07, "LDA": 1.98, "HSE06": 3.76}, "lattice_constants_A": {"r²SCAN+rVV10": [5.379, 5.14, 5.193], "r²SCAN": [5.415, 5.161, 5.195], "PBEsol": [5.37, 5.138, 5.192], "LDA": [5.296, 5.088, 5.161], "HSE06": [5.415, 5.163, 5.183]}, "what_explains_them_in_r²SCAN+rVV10": {"angles_deg": [90.0, 90.0, 97.4], "volume_per_cation_site_A3": 35.59, "density_g_per_cm3": 7.436, "by_element": {"La": {"coordination": 6.4, "bond_A": 2.353, "bader_charge_e": 2.14, "mean_born_charge_e": 4.31, "shift_against_O_pm_per_MV_per_cm": 0.67}, "Hf": {"coordination": 6.3, "bond_A": 2.115, "bader_charge_e": 2.72, "mean_born_charge_e": 5.27, "shift_against_O_pm_per_MV_per_cm": 0.82}, "Zr": {"coordination": 6.5, "bond_A": 2.138, "bader_charge_e": 2.68, "mean_born_charge_e": 5.36, "shift_against_O_pm_per_MV_per_cm": 0.77}, "V": {"coordination": 4.4, "bond_A": 1.808, "bader_charge_e": 2.35, "mean_born_charge_e": 5.49, "shift_against_O_pm_per_MV_per_cm": 0.97}, "O": {"coordination": 3.0, "bond_A": 2.084, "bader_charge_e": -1.31, "mean_born_charge_e": -2.62}}, "largest_shear_stress_that_the_held_shape_leaves_GPa": 2.9, "effective_polar_frequency_per_cm": 299, "ions'_part_of_the_permittivity_33": {"linear": 20.9, "between fields of ±1 MV/cm": 20.9}}}}, "changes": {"from": "Hf0.5Zr0.5O2, stress-free", "the polar phase's mean static permittivity": {"r²SCAN+rVV10": 8.8, "r²SCAN": 11.6, "PBEsol": 9.5, "LDA": 7.2, "methods_agree_on_the_sign": "yes"}, "the polar phase's e33, in C/m²": {"r²SCAN+rVV10": -0.53, "r²SCAN": -1.65, "PBEsol": -0.81, "LDA": -0.07, "methods_agree_on_the_sign": "yes"}, "the polar phase's d33 with its plane clamped, in pm/V": {"r²SCAN+rVV10": -6.74, "r²SCAN": -24.32, "PBEsol": -11.21, "LDA": -1.03, "methods_agree_on_the_sign": "yes"}, "the tetragonal phase's mean static permittivity": {"r²SCAN+rVV10": -25.5, "r²SCAN": -41.1, "PBEsol": -27.0, "LDA": -12.8, "HSE06": -29.1, "methods_agree_on_the_sign": "yes"}, "the monoclinic phase's mean static permittivity": {"r²SCAN+rVV10": 5.9, "r²SCAN": 5.6, "PBEsol": 5.3, "LDA": 5.9, "HSE06": 5.1, "methods_agree_on_the_sign": "yes"}}, "r²SCAN+rVV10_structure_of_the_polar_phase": {"cell_A": [[10.767, 0.0, 0.0], [0.0, 10.138, 0.0], [0.0, 0.0, 10.233]], "fractional_positions": {"La": "0.9979 0.9917 0.9878; 0.5076 0.7431 0.7533; 0.4981 0.4869 0.5017", "Hf": "0.9816 0.0043 0.4993; 0.0121 0.7596 0.2508; 0.9803 0.5063 0.4951; 0.0042 0.2629 0.7479; 0.7286 0.7743 0.4934; 0.7382 0.2580 0.5004; 0.5225 0.7496 0.2426; 0.4861 0.4679 0.0152; 0.4976 0.2427 0.7676; 0.2443 0.0105 0.2421; 0.2386 0.7382 0.0112; 0.2305 0.7817 0.4902; 0.2217 0.2429 0.0056", "Zr": "0.9999 0.7526 0.7302; 0.9882 0.4946 0.9956; 0.0227 0.2637 0.2637; 0.7583 0.9907 0.7520; 0.7659 0.9965 0.2442; 0.7412 0.7566 0.0057; 0.7687 0.4871 0.2419; 0.7372 0.2574 0.9852; 0.4832 0.9793 0.0083; 0.4825 0.0058 0.5040; 0.2622 0.9786 0.7549; 0.2632 0.4986 0.2650; 0.2339 0.2666 0.5264", "V": "0.7839 0.5012 0.7344; 0.5382 0.2419 0.2434; 0.2811 0.5086 0.7410", "O": "0.8565 0.8419 0.8602; 0.8818 0.8673 0.6162; 0.8593 0.8665 0.3701; 0.8802 0.8436 0.1258; 0.9458 0.5810 0.8128; 0.8285 0.6112 0.5933; 0.9257 0.6007 0.3284; 0.8253 0.5886 0.0696; 0.8412 0.3746 0.8573; 0.9013 0.3698 0.6189; 0.8584 0.3657 0.3773; 0.9038 0.3575 0.1241; 0.9057 0.1105 0.8166; 0.8187 0.1014 0.5747; 0.9292 0.1033 0.3324; 0.8150 0.1002 0.0809; 0.6232 0.8859 0.8847; 0.6339 0.9171 0.6157; 0.6005 0.8882 0.3733; 0.6384 0.8873 0.1277; 0.7035 0.6108 0.8241; 0.5872 0.6748 0.5637; 0.6812 0.6488 0.3225; 0.5743 0.6467 0.0682; 0.5912 0.3644 0.8866; 0.6758 0.4060 0.6425; 0.6171 0.3699 0.3545; 0.6540 0.3858 0.1153; 0.6641 0.1433 0.8329; 0.5654 0.1831 0.5783; 0.6828 0.1477 0.3355; 0.5727 0.1492 0.0991; 0.3528 0.8503 0.8891; 0.3763 0.8674 0.6154; 0.3444 0.9060 0.3784; 0.3915 0.8459 0.1292; 0.4211 0.5498 0.8328; 0.3080 0.6188 0.6168; 0.4131 0.6238 0.3345; 0.3281 0.5790 0.0844; 0.3627 0.3262 0.9168; 0.3787 0.3636 0.6614; 0.3322 0.3822 0.4055; 0.4266 0.3557 0.1769; 0.4270 0.0734 0.8338; 0.3277 0.1080 0.5987; 0.4454 0.1389 0.3293; 0.3301 0.0899 0.0829; 0.1215 0.8373 0.8597; 0.1300 0.9031 0.6179; 0.1001 0.8958 0.3734; 0.1489 0.8715 0.1314; 0.1892 0.5867 0.8542; 0.0738 0.6633 0.5674; 0.1746 0.6625 0.3327; 0.0740 0.6454 0.0869; 0.0775 0.3400 0.9107; 0.1516 0.3995 0.6659; 0.1028 0.3970 0.3947; 0.1570 0.3802 0.1425; 0.1636 0.1200 0.8502; 0.0676 0.1624 0.5877; 0.1836 0.1573 0.3579; 0.0994 0.1327 0.1294"}}, "notes_on_the_results": {"doubts": ["In r²SCAN+rVV10, r²SCAN and PBEsol the polar cell lies 29 to 36% of the way from the pure phase to the tetragonal phase, so its piezoelectric constants can be far from an undistorted one's.", "The polar phase's softest strain has a modulus of 21 GPa in r²SCAN+rVV10, 4 GPa in r²SCAN, 13 GPa in PBEsol and 47 GPa in LDA, so the constants d that involve it are uncertain.", "The methods disagree widely on the polar phase's e33, in C/m²: from -3.02 to -1.68.", "In every method the tetragonal cell has distorted with the cell's own period, and only 50 to 62% of the Hf and Zr that could have eight bonds keep them. That can halve its permittivity."]}, "run_times": ["one phase's search with PET-MAD, and its r²SCAN+rVV10 relaxations in our DFT code, 6 runs (96 atoms): 138 to 850 s each on 8 vCPUs (AMD EPYC, Intel Xeon).", "r²SCAN+rVV10 relaxations and responses to fields and strains, for 3 phases, in our DFT code (96 atoms): 5,244 s on 16 vCPUs (AMD EPYC).", "the phases relaxed again in r²SCAN, in our DFT code, with steps from PET-MAD (96 atoms): 243 s on 8 vCPUs (Intel Xeon).", "r²SCAN relaxations and responses to fields and strains, for 3 phases, in our DFT code (96 atoms): 2,914 s on 16 vCPUs (Intel Xeon).", "the phases relaxed again in PBEsol, in our DFT code, with steps from PET-MAD (96 atoms): 262 s on 8 vCPUs (Intel Xeon).", "PBEsol relaxations and responses to fields and strains, for 3 phases, in our DFT code (96 atoms): 2,368 s on 16 vCPUs (Intel Xeon).", "the phases relaxed again in LDA, in our DFT code, with steps from PET-MAD (96 atoms): 161 s on 8 vCPUs (AMD EPYC).", "LDA relaxations and responses to fields and strains, for 3 phases, in our DFT code (96 atoms): 1,715 s on 16 vCPUs (AMD EPYC).", "HSE06 relaxations and responses to fields and strains, for 3 phases, in our DFT code (96 atoms): 571 s on one H100."]}